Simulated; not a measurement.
{"formula": "Sr2AuP2", "space_group": "C2/m", "property": "plasma frequency and Fermi velocity", "method": {"name": "r²SCAN+rVV10", "program": "The DFT code and BoltzTraP2 26.3.1", "known_error": "In our tests on 28 metals, its plasma frequencies missed the measured ones by 13% in the median and were mostly too high, most of all in the magnets Fe and FeSn, at 1.7 and 2.6 times the measured."}, "notes": ["BoltzTraP2 interpolated the bands from 614 irreducible k-points. The sums over the Fermi surface are at 300 K, without spin–orbit coupling. The plasma frequency is Drude's, unscreened. All electrons are taken to have one mean free path λ, which isn't calculated. Correlations that make electrons heavier are left out."], "caution": "Some of these results are doubtful; see the notes after them.", "values": {"plasma_frequency_eV": 0.81, "rms_fermi_velocity_1e5_m_per_s": 3.91, "resistivity_times_mean_free_path_1e-16_ohm_m2": 339, "lowest_plasma_frequency_eV": 0.42, "highest_plasma_frequency_eV": 1.09, "resistivity_times_mean_free_path_along_best_axis_1e-16_ohm_m2": 220, "resistivity_times_mean_free_path_along_worst_axis_1e-16_ohm_m2": 823}, "structure": {"cell": {"a": 11.299, "b": 4.291, "c": 10.704, "beta": 110.65}, "sites": [["Sr", "4i", 0.0881, 0, 0.4065], ["Sr", "4i", 0.2977, 0, 0.8504], ["Au", "4i", 0.4297, 0, 0.1787], ["P", "4i", 0.0467, 0, 0.923], ["P", "4i", 0.3387, 0, 0.3596]], "relaxed_in": "r²SCAN+rVV10", "starting_structure": "a calculated one from the Alexandria database"}, "ground_state": {"method": "r²SCAN+rVV10", "program": "dft", "energy_above_hull_meV_per_atom": 71, "magnetic_order": "none"}, "notes_on_the_results": {"notes": ["The plasma frequency is 1.09 eV along b, 0.77 at 11° from c and 0.42 at 11° from the normal to the bc plane, with a root mean square of 0.81. On their own k-mesh, these sums have 0.040 states per eV and atom at the Fermi level.", "The resistivity times λ is 220 × 10⁻¹⁶ Ω m² along b, 322 at 8° from c and 823 at 8° from the normal to the bc plane, with a harmonic mean of 339.", "In this method it has few carriers, whose number rests on a slight overlap of the bands, so these figures are only rough."]}, "run_times": {"this_property": ["r²SCAN+rVV10 single point with band energies, 5 runs (10 atoms, 200 k-points): from 11 s (bands at 85 k-points) to 24 s (bands at 320 k-points) on 16 vCPUs (AMD EPYC), summing to 98 s.", "BoltzTraP2, band interpolation and Boltzmann transport, 3 runs (10 atoms, 3 bands): from 2 s (85 irreducible k-points) to 3 s (614 irreducible k-points) on 4 vCPUs (AMD EPYC), summing to 7 s.", "Together these used 27 vCPU-minutes."]}}